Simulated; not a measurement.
{"formula": "NaBa4Ru3O12", "space_group": "P6_3mc", "property": "lattice thermal conductivity", "of": {"temperature_K": 600}, "method": {"name": "the phonons' Boltzmann equation with three-phonon, four-phonon and isotope scattering but none by spins, and wave-like tunnelling between branches, on forces from r²SCAN", "program": "The DFT code, phono3py 4.13 and FourPhonon 1.3, with our own scripts for the force constants", "known_error": "In our test of r²SCAN near 300 K on 7 crystals with such strongly damped phonons, it was typically a factor of 1.4 from the measured value, and mostly too low. None of those was a metal or a magnet, or held hydrogen."}, "notes": ["The conductivity is a mean over directions, for the perfect lattice as it is at 0 K, whether or not that survives to this temperature.", "The force constants were fitted to the forces in 36 randomly displaced supercells, with Born charges found by perturbation theory with PBEsol+U, on the crystal as relaxed in that, with a U of 3.5 eV on Ru.", "The forces are those of the antiferromagnetic state that was calculated, at 0 K. Heat that the spins carry is left out, and so is their scattering of phonons. That scattering would lower the lattice's part, above all where the spins are disordered. In our test at 300 K, MnF₂, MnO and MnTe, and NiO and Fe₂O₃ with a U, came out at 0.7 to 1.4 times their measured conductivities, but Cr₂O₃ at 3.4 times.", "The strongest bonds set the cubic forces' share, which says little of a loosely held atom.", "The carriers' medians are weighted by the heat that each mode carries, and that of the free path needn't be the product of the other two. These medians follow whichever modes still carry the heat, so more scattering can raise them.", "Branches are counted from the lowest at each wavevector.", "The phonons' mesh has 147 wavevectors, and a listed mode's share of the heat is that of all its equivalent wavevectors together. The modes nearest Γ also stand for the longer waves that the mesh misses, so their shares, and those of the lowest frequencies, depend on the mesh. The four-phonon rates are sampled at random, so the lifetime and share of a mode that is scattered mostly that way can be far off.", "Tunnelling between branches is in the conductivity, and is left out of the shares of the heat and of the medians.", "An element's sites are numbered in the order in which the structure lists them.", "The heat capacity and the diffusivity too are the vibrations' alone.", "Wavevectors q are in the reciprocal axes of the conventional cell.", "The remaining notes are on the crystal's structure and ground state.", "r²SCAN can choose the wrong magnetic order, or give one to a crystal that really has none."], "caution": "Some of these results are doubtful; see the notes after them.", "values": {"conductivity_W_per_m_K": 1.2, "conductivity_by_axis_W_per_m_K": {"a": 1.3, "b": 1.3, "c": 0.95}, "isotopically_pure_conductivity_W_per_m_K": 1.2, "conductivity_in_100_nm_grains_W_per_m_K": 1.1, "conductivity_by_axis_within_one_100_nm_grain_W_per_m_K": {"a": 1.2, "b": 1.2, "c": 0.86}, "frequency_below_which_heat_is_carried_in_100_nm_grains_cm-1": {"50%": 51, "90%": 177}, "percent_of_heat_by_the_lowest_three_branches_in_100_nm_grains": 38, "lattice_thermal_diffusivity_mm2_per_s": 0.42, "isochoric_heat_capacity_MJ_per_m3_K": 2.78, "heat_carriers": {"median_free_path_nm": 14, "median_speed_km_per_s": 2.5, "median_lifetime_ps": 3.7, "percent_of_heat_capacity_that_carries_half_the_heat": 0.36}, "frequency_below_which_heat_is_carried_cm-1": {"50%": 50, "90%": 155}, "percent_of_heat_by_frequency_cm-1": {"0 to 50": 54, "50 to 100": 27, "100 to 150": 8, "150 to 200": 3, "200 to 250": 1, "250 to 300": 1, "300 to 350": 1, "over 350": 4}, "percent_of_heat_by_branch": {"1": 17, "2": 17, "3": 4, "4": 17, "5": 16, "6": 1, "7 to 120": 27}, "modes_that_carry_the_most_heat": [{"branch": 4, "at": "q = (1/7, 0, 0)", "equivalent_wavevectors": 6, "frequency_cm-1": 50, "speed_km_per_s": 4.8, "lifetime_ps": 5.9, "percent_of_heat": 11.8}, {"branch": 5, "at": "q = (1/7, 0, 1/3)", "equivalent_wavevectors": 12, "frequency_cm-1": 55, "speed_km_per_s": 4.4, "lifetime_ps": 3.7, "percent_of_heat": 9.9}, {"branch": 1, "at": "q = (1/7, 0, 1/3)", "equivalent_wavevectors": 12, "frequency_cm-1": 32, "speed_km_per_s": 2.6, "lifetime_ps": 7.3, "percent_of_heat": 7.2}, {"branch": 2, "at": "q = (1/7, 0, 0)", "equivalent_wavevectors": 6, "frequency_cm-1": 28, "speed_km_per_s": 2.8, "lifetime_ps": 8.6, "percent_of_heat": 6.0}, {"branch": 2, "at": "q = (1/7, 0, 1/3)", "equivalent_wavevectors": 12, "frequency_cm-1": 32, "speed_km_per_s": 2.7, "lifetime_ps": 5.6, "percent_of_heat": 5.8}, {"branch": 1, "at": "q = (1/7, 0, 0)", "equivalent_wavevectors": 6, "frequency_cm-1": 26, "speed_km_per_s": 2.6, "lifetime_ps": 8.4, "percent_of_heat": 5.0}, {"branch": 5, "at": "q = (0, 0, 1/3)", "equivalent_wavevectors": 2, "frequency_cm-1": 30, "speed_km_per_s": 5.1, "lifetime_ps": 11, "percent_of_heat": 4.8}, {"branch": 4, "at": "q = (1/7, 0, 1/3)", "equivalent_wavevectors": 12, "frequency_cm-1": 42, "speed_km_per_s": 2.4, "lifetime_ps": 4.2, "percent_of_heat": 2.2}], "heat_capacity_weighted_anharmonic_linewidth_percent_of_frequency": 5.5, "cubic_forces_at_classical_thermal_displacements_percent_of_harmonic": 24, "four_phonon_percent_of_heat_carrying_phonons_scattering": 16, "tunnelling_percent_of_conductivity": 37}, "structure": {"cell": {"a": 5.802, "c": 19.269}, "sites": [["Na", "2b", "1/3", "2/3", -0.0012], ["Ba", "2a", 0, 0, 0.0562], ["Ba", "2b", "1/3", "2/3", 0.1851], ["Ba", "2b", "1/3", "2/3", 0.4371], ["Ba", "2b", "1/3", "2/3", 0.8118], ["Ru", "2a", 0, 0, 0.2372], ["Ru", "2a", 0, 0, 0.3766], ["Ru", "2b", "1/3", "2/3", 0.6211], ["O", "6c", 0.1501, 0.8499, 0.3031], ["O", "6c", 0.1568, 0.8432, 0.9279], ["O", "6c", 0.1646, 0.8354, 0.6834], ["O", "6c", 0.4868, 0.5132, 0.5675]], "relaxed_in": "r²SCAN", "starting_structure": "a measured one from the Crystallography Open Database"}, "ground_state": {"method": "r²SCAN", "program": "dft", "energy_above_hull_meV_per_atom": 0, "magnetic_order": "antiferromagnetic"}, "notes_on_the_results": {"notes": ["The conductivity would be 14% higher without four-phonon scattering, and unchanged in the relaxation-time approximation.", "Our own correction for the longest sound waves, which phono3py's mesh samples poorly, gives 13% of the conductivity.", "The grains' walls are taken to scatter every phonon. The conductivity in grains includes 0.44 W/(m K) of tunnelling, which was calculated again with the walls' scattering added to the modes' widths. The values by axis within one grain include tunnelling.", "Tunnelling isn't calculated again for the mean values without four-phonon scattering and with one isotope of each element, but is held at 0.44 W/(m K).", "By the fitted force constants, the lowest optical mode at Γ is 36 cm⁻¹, moving the atoms mostly perpendicular to c, with 49% of its kinetic energy on Ba (19% on Ba1 and 17% on Ba3), 26% on O (12% on O3) and 23% on Ru (11% on Ru3); and the lowest mode of the waves that double the cell, at A, is 22 cm⁻¹, moving the atoms mostly perpendicular to c, with 52% of its kinetic energy on Ba (14% on Ba3 and 14% on Ba1), 27% on Ru and 19% on O. Under 40 cm⁻¹ the fit can be off by tens of cm⁻¹, and can hide a weak instability. A mode can be low because its atoms are heavy, so these shares needn't show which atom is held most loosely.", "At 600 K its phonons are strongly damped. Heat then also shifts their frequencies, which is left out, and can change the value by a third or more.", "A separate calculation of its harmonic spectrum, by frozen waves, found no imaginary mode at its own wavevectors.", "The remaining notes are on the crystal's structure and ground state.", "Without a U, the gap in r²SCAN of a compound with moments on an open d shell can be several times too narrow.", "The ground state leaves out spin–orbit coupling, which is strong on Ru, and can change or remove the moments, and with them the order and any gap."]}, "run_times": {"this_property": ["Drawing of randomly displaced supercells: 3 s on 4 vCPUs (AMD EPYC).", "r²SCAN single point, 40 runs (spin-polarised): from 36 s (120 atoms, 4 k-points) to 4.2 min (200 atoms, 8 k-points) on 16 vCPUs (AMD EPYC), summing to 63 min.", "PBEsol+U single point (40 atoms, 32 k-points, spin-polarised): 48 s on 4 vCPUs (AMD EPYC).", "PBEsol+U single point (40 atoms, 98 k-points, spin-polarised): 32 s on 16 vCPUs (AMD EPYC).", "PBEsol+U relaxation (40 atoms, 32 k-points, spin-polarised, 6 steps): 30 s on 16 vCPUs (AMD EPYC).", "PBEsol+U single point with band energies, 3 runs (40 atoms, 98 k-points, spin-polarised): from 72 s (bands at 30 k-points) to 99 s (bands at 53 k-points) on 16 vCPUs (AMD EPYC), summing to 4.1 min.", "PBEsol+U DFPT permittivity and Born charges with their ground state (40 atoms, 72 k-points, further k-points of its own for the field's response, spin-polarised): 3.3 min on 16 vCPUs (AMD EPYC).", "phono3py and FourPhonon, phonon Boltzmann transport with three-phonon scattering and randomly sampled four-phonon processes, after a fit of force constants to given forces (40 atoms, 147 three-phonon q-points): 6.2 min on 16 vCPUs (AMD EPYC).", "Together these used 21 vCPU-hours."]}}